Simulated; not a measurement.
{"formula": "Rb2KCdH5", "space_group": "I4/mcm", "property": "orbital make-up of the electronic states", "method": {"name": "r²SCAN, with Löwdin's projections of the states", "program": "our DFT code", "known_error": "In our tests on 61 crystals, our DFT code and VASP agreed within 0.05 eV on a centre and 1 point on a share nine times in ten, but another choice of orbitals often changes a share by 10 to 60% of itself, and typically moves a centre by 0.1 eV, or by 0.3 for an early metal's d and 0.7 for a metal's p."}, "notes": ["Our DFT code projects the states on free atoms' orbitals, made orthogonal by Löwdin's method, and our own script averages over energy, so counts and shares are approximate.", "A shell's centre is the mean energy of the middle 80% of its filled states, over all its element's atoms, and its marks are the means around their 10% and 90% points. Its count includes its share of the bonds, so a formally empty shell has one too.", "In our tests against measurement (in arXiv:1505.05245 and arXiv:2007.11150), r²SCAN put the d states of Zn and Cd 1.6 to 3.2 eV too high.", "The shares of the highest filled and the lowest empty state are means over any states that are degenerate with them. Those within 0.3 eV can differ, since a flatter band nearby can outweigh that state.", "These states are calculated without spin–orbit coupling, which would split Rb 4p.", "The remaining notes are on the crystal's structure and ground state.", "The gap in r²SCAN is typically 20 to 30% too narrow, by our tests."], "caution": "Some of these results are doubtful; see the notes after them.", "structure": {"cell": {"a": 7.887, "c": 12.005}, "sites": [["Rb", "8h", 0.1796, 0.6796, 0], ["K", "4a", 0, 0, 0.25], ["Cd", "4b", 0, 0.5, 0.25], ["H", "4c", 0, 0, 0], ["H", "16l", 0.1312, 0.6312, 0.3407]], "relaxed_in": "r²SCAN", "starting_structure": "a calculated one from the Alexandria database"}, "values": {"filled_shells": {"Rb 4p": {"electrons_per_atom": 6.0, "centre_eV": -10.55, "lower_mark_eV": -10.8, "upper_mark_eV": -10.3}, "K 3p": {"electrons_per_atom": 6.0, "centre_eV": -13.76, "lower_mark_eV": -13.8, "upper_mark_eV": -13.7}, "Cd 4d": {"electrons_per_atom": 10.0, "centre_eV": -7.45, "lower_mark_eV": -7.6, "upper_mark_eV": -6.9}, "H 1s": {"electrons_per_atom": 1.6, "centre_eV": -1.48, "lower_mark_eV": -5.1, "upper_mark_eV": -0.3}}, "shares_within_0.3_eV_of_the_valence_band_top_percent": {"H 1s": 86, "the rest": 14}, "shares_within_0.3_eV_of_the_conduction_band_bottom_percent": {"H 1s": 3, "the rest": 97}, "shares_of_the_highest_filled_state_percent": {"H 1s": 94, "the rest": 6}, "shares_of_the_lowest_empty_state_percent": {"the rest": 100}}, "ground_state": {"method": "r²SCAN", "program": "our DFT code", "energy_above_hull_meV_per_atom": 14, "magnetic_order": "none"}, "notes_on_the_results": {"notes": ["Energies are from the valence-band top, and states are counted down to −12 eV, or −17 for Rb 4p, K 3p and Cd 4d. A shell may have gaps between its marks, so its centre is a mean and needn't be a level. Weight in a distant band can pull a mark far out, and the centre too.", "The highest energy at which Rb 4p holds most of the states is −10.25 eV, and the next band begins 2.60 eV above that. The highest energy at which K 3p holds most of the states is −13.70 eV, and the next band begins 2.80 eV above that.", "The rest of the states lies in shells that aren't named, such as most elements' outer s, or in no orbital, as between the atoms. At the conduction-band bottom it is so large that the named shells are a poor description. Most metals' empty p shells aren't projected on, so their neighbours' counts and shares take in part of that weight."]}, "run_times": {"this_property": ["Our DFT code, r²SCAN single point with density of states (18 atoms, 4×4×4 k-mesh, 9×9×9 k-mesh for the density of states): 19 s on 16 vCPUs (Intel Xeon)."]}}